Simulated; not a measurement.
{"formula": "RhZn6", "space_group": "Fm-3m", "property": "relaxed structure and formation energy", "method": {"name": "r²SCAN", "program": "dft", "known_error": "On alloys and other crystals with few anions or none in our tests, it missed measured formation enthalpies by 0.05 eV per atom and volumes by 1.5% on average. Its competing phases and elements may have used any of our builds. Put on one zero, their energies agreed within 0.13 meV per atom in nine of ten, but about one magnetic run in fifty ended in another state."}, "notes": ["A learned potential took the relaxation's first steps, and DFT finished it. No distortion of lower symmetry was looked for, except any that an order of spins or orbitals brings, so the crystal may be unstable against one.", "The hull is built from a list of measured and predicted phases of these elements, in the same method. Most of those were relaxed by a learned potential and then loosely by DFT, which in a few left the potential's cell as it was.", "In our tests the cohesive energies of 22 transition metals missed by 0.4 eV per atom on average, and a compound carries its elements' errors in proportion.", "The states at the Fermi level are averaged over about 0.1 eV.", "The formation energy is relative to fcc Rh and hcp Zn."], "structure": {"cell": {"a": 7.468}, "sites": [["Rh", "4a", 0, 0, 0], ["Zn", "24d", 0, 0.25, 0.25]], "relaxed_in": "r²SCAN", "before_relaxation": {"source": "a calculated one from the Open Quantum Materials Database", "space_group": "Fm-3m", "cell": {"a": 7.564}, "sites": [["Rh", "4a", 0, 0, 0], ["Zn", "24d", 0, 0.25, 0.25]]}}, "values": {"formation_energy_eV_per_atom": -0.213, "energy_above_hull_meV_per_atom": 45, "cohesive_energy_eV_per_atom": 2.25, "band_gap_eV": 0.0, "states_at_fermi_level_per_eV_per_atom": 0.3, "unenhanced_sommerfeld_coefficient_mJ_per_K2_per_mol_of_atoms": 0.7, "density_g_per_cm3": 7.9, "volume_Å3_per_atom": 14.88, "magnetic_order": "none", "dimensions_of_bonding": 3, "is_polar": false, "nearest_neighbours_Å": {"Rh–Zn": 2.64}, "neighbours": {"Rh": "12 Zn at 2.64 Å [cuboctahedron]", "Zn": "2 Rh at 2.64 Å and 8 Zn at 2.64 Å"}, "lowest_mixture_of_other_formulas": [{"formula": "Rh2Zn11", "space_group": "I-43m", "share_of_atoms": 0.867, "formation_energy_eV_per_atom": -0.275, "structure_is_from": "the Materials Project"}, {"formula": "RhZn13", "space_group": "C2/m", "share_of_atoms": 0.133, "formation_energy_eV_per_atom": -0.144, "structure_is_from": "the Materials Project"}], "energy_above_that_mixture_meV_per_atom": 45}, "notes_on_the_results": {"notes": ["Another structure of this formula, one from Alexandria in space group Cmmm, lies 4 meV per atom below the crystal, which counts as a tie, and has nearly the same volume.", "No lower state came from starting with parallel or opposed spins."]}, "run_times": {"relaxation_and_ground_state": ["The learned potential PET-MAD, first guess at the structure, which DFT may not use (7 atoms): 13 s on 4 vCPUs (AMD EPYC).", "r²SCAN single point, 9 runs: from 5 s (7 atoms, 7×7×7 k-mesh, light settings) to 22 s (14 atoms, 216 k-points, spin-polarised, light settings) on 4 vCPUs (Intel Xeon), summing to 78 s.", "r²SCAN single point (14 atoms, 256 k-points, spin-polarised, light settings): 12 s on 16 vCPUs (Intel Xeon).", "r²SCAN relaxation (7 atoms, 7×7×7 k-mesh, 2 steps): 8 s on 4 vCPUs (Intel Xeon).", "r²SCAN single point with band energies (7 atoms, 432 k-points, bands at 83 k-points): 11 s on 4 vCPUs (Intel Xeon).", "Together these used 11 vCPU-minutes."]}}